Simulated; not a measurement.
{"material": "amorphous Si₆₄Ba₃₆ oxynitride with 49% N", "family": "silicate glasses and oxynitrides", "design": {"base": "Si", "second": "Ba", "second_percent": 36, "third": null, "third_percent": 0, "fourth": null, "fourth_percent": 0, "nitrogen": 49}, "nominal_atomic_percent": {"Ba": 15.54, "N": 27.85, "O": 28.99, "Si": 27.62}, "method": "One cell of this glass, which learned potentials quenched from the melt and DFT then relaxed. One cell's values scatter about the glass's. Springs kept the hot anions from pairing. So fast a quench leaves more disorder than a real glass has, and the composition may really crystallise or unmix. VASP then calculated the cells in r²SCAN+rVV10 at one k-point, without spin. A cell counts as relaxed if no force is over 0.15 eV/Å. A learned potential proposes how the ions follow a strain or a field, and directions in which it slides are pinned. That can leave one cell's modulus a fifth too high. The moduli are Voigt's averages, an upper bound. Neighbours are counted within 1.32 times the cation's usual distance to its three nearest anions, and their means are over the cations. The mean bond length averages each kind of bond's median. The formation energy is from the elements' crystals and molecules, whose runs had their own cutoff and k-meshes, with no correction. The electrons' responses are plain r²SCAN's. The spectrum is of independent electrons on a finer mesh, with the empty bands raised by HSE06's shift. Tauc's line is fitted where α is 30,000 to 200,000 per cm, and no gap is given where it ends well below the cells' lowest transitions. The index is at 633 nm, from ε∞ in a finite field, with that spectrum's dispersion.", "check_against_measurements": {"summary": "Against measurements on dense films and bulk glasses of oxides and oxynitrides, this method's mean error, and its root-mean-square error in a change, were: density 1% low and 5% (45 cases); Young's modulus 18% low and 21% (29 cases); index 1% high and 3% (34 cases); dielectric constant κ 3% low and 37% (76 cases); Tauc gap 13% low and 23% (31 cases, and 1 with no value). Over amorphous materials of all sorts, they were 1% high and 2% for 50 bond lengths, and 1% high and 13% for 53 coordination numbers. No formation energy or thermal conductivity was compared.", "properties": {"density": {"bar": "met", "least_change_taken_as_resolved": "12%"}, "Young's modulus": {"bar": "missed, with an error in a change of 21% (23% among films), against a bar of 11% and 64% for predicting no change", "least_change_taken_as_resolved": "26%"}, "refractive index": {"bar": "missed, with an error in a change of 4.1% among films, against a bar of 3.5% and 19% for predicting no change", "least_change_taken_as_resolved": "7%"}, "dielectric constant κ": {"bar": "missed, with an error in a change of 37% (45% among films), against a bar of 15% and 90% for predicting no change", "least_change_taken_as_resolved": "57%"}, "Tauc gap": {"bar": "missed, with an error in a change of 23%, against a bar of 9% and 39% for predicting no change", "least_change_taken_as_resolved": "26%"}, "mean bond length": {"bar": "missed, with an error in a change of 2.7% among films, against a bar of 2% and 22% for predicting no change", "least_change_taken_as_resolved": "4%"}, "mean coordination number": {"bar": "missed, with an error in a change of 13% (15% among films), against a bar of 10% and 69% for predicting no change", "least_change_taken_as_resolved": "17%"}}}, "atoms_in_the_cell": {"Ba": 16, "N": 28, "O": 30, "Si": 28}, "density_g_per_cm3": 4.144, "youngs_modulus_gpa": 85.796, "mean_coordination": 5.295, "mean_bond_length_angstrom": 2.325, "formation_energy_ev_per_atom": -2.193, "bulk_modulus_gpa": 65.399, "shear_modulus_gpa": 33.479, "failures": [], "structure_from_the_learned_potential": {"cubic_cell_side_angstrom": 11.583, "positions_angstrom": {"Ba": [[7.011, 4.273, 10.521], [2.222, 3.689, 8.924], [0.567, 8.608, 11.189], [6.912, 3.254, 6.645], [3.794, 6.669, 10.073], [10.074, 0.989, 4.451], [9.529, 8.55, 5.414], [3.593, 3.805, 4.67], [10.215, 2.391, 9.112], [4.919, 8.988, 5.588], [7.579, 7.978, 8.738], [4.436, 10.371, 9.91], [0.543, 3.465, 1.698], [4.093, 2.137, 0.627], [2.386, 0.527, 4.012], [9.539, 6.33, 1.565]], "N": [[1.92, 10.948, 10.792], [3.612, 11.1, 7.149], [0.726, 4.407, 6.791], [7.43, 2.535, 1.327], [2.669, 9.171, 3.611], [6.136, 1.079, 10.743], [4.929, 1.411, 5.474], [0.078, 10.451, 3.626], [9.67, 11.104, 7.041], [7.583, 8.388, 1.465], [10.718, 11.217, 9.736], [6.896, 11.12, 1.352], [5.648, 5.384, 5.64], [0.796, 6.117, 2.225], [10.985, 8.817, 8.124], [6.897, 7.416, 4.069], [5.955, 6.529, 1.449], [10.844, 5.302, 4.379], [5.851, 8.284, 10.576], [7.88, 4.551, 3.762], [0.832, 11.376, 7.967], [8.936, 1.068, 11.535], [5.415, 3.856, 2.651], [5.122, 9.079, 2.458], [0.79, 1.657, 10.567], [0.719, 2.674, 4.394], [11.235, 11.21, 0.866], [2.873, 7.776, 1.01]], "O": [[7.073, 1.976, 3.94], [9.955, 2.397, 2.292], [4.808, 4.585, 0.072], [1.064, 7.177, 6.738], [5.323, 1.378, 8.207], [8.965, 10.019, 11.464], [7.965, 6.599, 11.044], [5.164, 7.366, 7.563], [1.87, 5.846, 4.765], [7.703, 2.345, 8.853], [9.196, 10.452, 2.514], [4.395, 0.191, 2.223], [7.413, 9.57, 6.631], [2.041, 5.299, 0.013], [3.103, 2.291, 7.159], [7.474, 0.568, 5.981], [1.221, 6.967, 9.324], [5.407, 4.849, 8.334], [7.309, 11.317, 8.569], [9.818, 3.483, 5.696], [9.613, 3.752, 0.002], [6.218, 10.981, 3.986], [1.467, 9.932, 5.784], [3.459, 5.449, 2.246], [1.857, 1.189, 1.548], [0.286, 7.873, 4.337], [3.235, 5.566, 7.0], [2.197, 9.056, 8.149], [10.763, 8.601, 1.701], [8.409, 5.874, 5.737]], "Si": [[10.833, 10.125, 2.207], [6.359, 7.808, 2.546], [6.947, 3.253, 2.872], [10.816, 10.502, 8.121], [9.287, 4.789, 4.806], [1.13, 9.298, 4.28], [4.94, 5.835, 7.118], [0.875, 7.983, 8.135], [8.004, 11.005, 7.076], [2.236, 6.191, 1.346], [3.454, 8.649, 2.28], [5.597, 10.773, 2.446], [1.677, 5.736, 6.413], [8.158, 9.955, 1.32], [6.974, 5.885, 4.732], [6.651, 1.141, 9.147], [0.878, 0.154, 9.653], [4.963, 5.117, 1.611], [7.239, 0.975, 0.435], [9.974, 11.31, 11.254], [2.086, 10.441, 7.231], [0.007, 3.804, 5.354], [0.569, 6.321, 3.84], [1.13, 0.468, 0.32], [4.172, 1.112, 6.984], [6.31, 0.805, 4.817], [6.751, 7.499, 0.128], [9.141, 2.514, 0.936]]}}, "structure_relaxed_by_dft": {"cubic_cell_side_angstrom": 11.56, "positions_angstrom": {"Ba": [[6.99, 4.266, 10.48], [2.245, 3.701, 8.946], [0.555, 8.598, 11.173], [6.881, 3.253, 6.629], [3.784, 6.69, 10.037], [10.015, 0.999, 4.417], [9.499, 8.542, 5.37], [3.549, 3.786, 4.663], [10.234, 2.418, 9.051], [4.916, 8.983, 5.558], [7.592, 7.969, 8.706], [4.459, 10.335, 9.894], [0.549, 3.455, 1.683], [4.066, 2.123, 0.618], [2.379, 0.537, 4.052], [9.536, 6.287, 1.538]], "N": [[1.933, 10.93, 10.793], [3.63, 11.062, 7.143], [0.71, 4.395, 6.791], [7.4, 2.54, 1.317], [2.66, 9.148, 3.598], [6.115, 1.078, 10.717], [4.914, 1.409, 5.451], [0.074, 10.438, 3.641], [9.66, 11.113, 7.02], [7.58, 8.36, 1.458], [10.706, 11.217, 9.718], [6.878, 11.087, 1.342], [5.609, 5.383, 5.613], [0.789, 6.103, 2.205], [10.953, 8.817, 8.119], [6.919, 7.414, 4.067], [5.96, 6.493, 1.454], [10.813, 5.286, 4.364], [5.852, 8.246, 10.545], [7.846, 4.536, 3.765], [0.85, 11.364, 7.96], [8.917, 1.072, 11.522], [5.383, 3.838, 2.661], [5.116, 9.047, 2.454], [0.813, 1.664, 10.574], [0.714, 2.653, 4.395], [11.213, 11.191, 0.874], [2.868, 7.764, 0.986]], "O": [[7.076, 1.956, 3.921], [9.919, 2.445, 2.288], [4.792, 4.561, 0.062], [1.048, 7.172, 6.723], [5.341, 1.38, 8.173], [8.95, 10.001, 11.434], [7.979, 6.577, 11.007], [5.154, 7.377, 7.543], [1.851, 5.825, 4.756], [7.72, 2.329, 8.828], [9.175, 10.433, 2.521], [4.374, 0.175, 2.219], [7.403, 9.552, 6.608], [2.033, 5.276, 11.552], [3.104, 2.285, 7.156], [7.455, 0.573, 5.979], [1.178, 6.932, 9.314], [5.398, 4.857, 8.318], [7.303, 11.273, 8.565], [9.794, 3.467, 5.697], [9.585, 3.765, 11.537], [6.213, 10.95, 3.977], [1.474, 9.897, 5.787], [3.44, 5.439, 2.232], [1.851, 1.183, 1.59], [0.278, 7.855, 4.325], [3.219, 5.569, 6.999], [2.187, 9.028, 8.159], [10.741, 8.58, 1.714], [8.382, 5.85, 5.745]], "Si": [[10.814, 10.11, 2.217], [6.364, 7.781, 2.542], [6.923, 3.244, 2.867], [10.802, 10.504, 8.103], [9.261, 4.771, 4.796], [1.125, 9.278, 4.278], [4.923, 5.842, 7.097], [0.855, 7.965, 8.126], [7.997, 10.986, 7.064], [2.225, 6.18, 1.324], [3.445, 8.631, 2.266], [5.586, 10.74, 2.436], [1.66, 5.727, 6.41], [8.147, 9.928, 1.315], [6.95, 5.877, 4.723], [6.655, 1.134, 9.13], [0.89, 0.163, 9.649], [4.949, 5.095, 1.606], [7.218, 0.973, 0.435], [9.955, 11.296, 11.233], [2.095, 10.415, 7.234], [0.001, 3.791, 5.354], [0.559, 6.306, 3.821], [1.137, 0.468, 0.346], [4.175, 1.102, 6.971], [6.3, 0.8, 4.804], [6.756, 7.463, 0.124], [9.109, 2.531, 0.922]]}}, "run_times": ["melt and quench on the learned potential PET-MAD-S 1.6 (with VASP's single points, to correct its pressure), 6 runs (99 to 102 atoms): 5,665 to 8,464 s each on 4 vCPUs (AMD EPYC).", "r²SCAN+rVV10 relaxation in VASP, 6 runs (99 to 102 atoms): 362 to 2,403 s each on 16 vCPUs (AMD EPYC).", "r²SCAN response to a field in VASP, 4 runs (99 to 102 atoms): 1,705 to 1,899 s each on 16 vCPUs (AMD EPYC).", "r²SCAN+rVV10 force constants in VASP, 4 runs (99 to 102 atoms): 502 to 885 s each on 16 vCPUs (AMD EPYC, Intel Xeon).", "r²SCAN+rVV10 elastic constants in VASP, 6 runs (99 to 102 atoms): 849 to 1,385 s each on 16 vCPUs (AMD EPYC, Intel Xeon).", "HSE06 levels in VASP, 4 runs (99 to 102 atoms): 196 to 296 s each on 16 vCPUs (AMD EPYC, Intel Xeon).", "r²SCAN optical spectrum in VASP, 4 runs (99 to 102 atoms): 685 to 1,189 s each on 16 vCPUs (AMD EPYC)."]}